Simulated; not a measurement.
{"property": "capture of carriers at a defect's level", "host": "α-Al₂O₃", "formula": "Al2O3", "space_group": "R-3c", "defect": "La on a site of Al next to a vacancy of O", "symbol": "La_Al–v_O", "level": "(+2/+1)", "method": "Every value is calculated by DFT, and not measured, in our plane-wave PAW DFT code. Each is under its method's name: the screened hybrid HSE06; DD-r²SCAN, which is r²SCAN with a share of 1/ε∞ = 0.322 of unscreened exact exchange; the middle-range hybrid HISS; or plain r²SCAN, whose gap is too narrow. The cell has 190 sites, on r²SCAN's lattice, with one mean-value k-point and smooth cutoffs centred on 510 eV (HSE06 and HISS) and 540 eV (DD-r²SCAN and r²SCAN). Each charge's start came from a search of many sites, shapes and spins in r²SCAN and HSE06, on an earlier build. HSE06 relaxed those starts. To find two states that a downhill path joins, one charge's structure is then given the other charge and relaxed. Each method relaxed both states at those spins, and followed each along the line through the minima, with closed shells kept unpolarised. Lower electronic states were searched for at both minima's structures, and not at the other points. The points take a looser SCF tolerance than the default, which moved a test's energy by under 0.2 meV. Where the carrier leaves its orbital on the defect, the difference of the two curves is extended as a straight line. Levels have Kumagai and Oba's correction (Phys. Rev. B 89, 195205), and count from that method's own band edges. The ions beyond the cell are added, as a second vibration that a point charge displaces, to the relaxation energies, Huang–Rhys factors, light, barriers and cross-sections. Cross-sections follow Alkauskas, Yan and Van de Walle (Phys. Rev. B 90, 075202), on each method's anharmonic curves. All take HSE06's electron–phonon coupling with the bands within 26 meV of the edge, uncorrected for the cell's charge, and a point charge's Sommerfeld factor at HSE06's harmonic mean mass. That analysis is by our own code. There is no spin–orbit coupling, dispersion term, vibrational entropy or narrowing of the gap by vibrations.", "lab_check": {"result": "This kind missed most of the marks that were set before it was compared with measurements. Only its levels passed. The figures are HSE06's, mostly for Si, Ge and GaN, and no gate oxide or silicon nitride was checked.", "levels": "Passed in HSE06 and DD-r²SCAN, and missed in the other two. 55 of 57 were found, and missed by 0.13 eV on average (10% of the gap), and by up to 0.67. DD-r²SCAN's missed by 0.13, HISS's by 0.18 and r²SCAN's by 0.28. Differences within a host missed by 0.14 eV, which is 90% of their mean size, though those over 0.2 eV had the right sign in 93% of pairs. The only three in oxides (Ga₂O₃ and ZnO) were all about 0.4 eV too shallow (34 to 71% of their depth). HSE06's gaps of GaN and AlN are 8% too narrow, and the other hybrids' 5 to 16% too wide. Oxides' gaps may be further off.", "relaxation_energies": "Missed. 20 were too large by 0.17 eV on average (53% of the measured mean), as an offset and not a factor, and the other hybrids' were larger still. In GaN about 0.07 eV of that comes from how the measured ones are defined. Changes within a host were good to 28%, and those over 0.1 eV had the right sign in 96% of pairs. Ten phonon energies were 37% too low, largely as they leave out the ions beyond the cell.", "light": "Missed. All 16 energies were too low, by 0.45 eV on average (17%; DD-r²SCAN's missed by 12% and HISS's by 11%) and by up to 1.3 in ZnO, though changes over 0.2 eV within a host all had the right sign. Ten widths in GaN were within 11% on average, but their order was unreliable.", "cross_sections": "Missed badly. 30 of 44 got a value. The 16 that release under three times their relaxation energy were off by a median factor of 10, and by up to 10⁵. The other 14 were off by a median factor of about 6,000, and by up to 10¹⁰ or more, nearly all too low, as were all 7 at attractive centres.", "barriers": "Missed. The cross-sections' own had a value for only 11, which missed by 0.02 eV on average, or as much as their size. Of the 16 classical barriers on the curves, 8 were under 0.1 eV, and the rest were 0.12 to 2.3 eV. So a high barrier or a small cross-section here doesn't show that the real capture is slow."}, "known_error": "A random sample, of 69 levels of 25 defects, was repeated in HSE06 in a cell about twice as large, at one k-point. In gaps over 2 eV the levels moved by 0.3% of the gap on average, the relaxation energies by 1.5% of their mean and the barriers by 5% of theirs. In narrower gaps those were 1.3%, 7% and 27%, the last mostly in a few cases. Cross-sections typically moved under twofold, but at worst by over 10⁵ (in Ge). By the later, fuller set of those repeats, about one in nine distances between the minima, and one in seven Huang–Rhys factors, moved by 10% or more. Searching 26 crossings in all coordinates changed their barriers by about 20% of their mean, and lowered 5 by over 0.1 eV. In a small cell, VASP's HSE06 repeated 172 sums of the two relaxation energies to 0.3% of their mean in the wider gaps, and to 0.5% in the narrower. In one more it ended in another electronic state, and was 55% higher. A barrier that rests on an extended curve is rough. Searching 61 defects again, with three times the random moves, found a lower state at 7 of their 183 stable charges (4%).", "definitions": "Q is the mass-weighted distance along the straight line from the higher charge's minimum (x = 0) to the lower's (x = 1). A charge's relaxation energy is its energy at the other's structure above its own minimum. Its phonon energy is from the cell's curvature along Q about that minimum, and its Huang–Rhys factor counts the phonons in its relaxation. A barrier on the curves is the least classical energy at which the two states meet, with the carrier at its band's edge. Tunnelling or a crossing off the line can make a real activation energy far lower, and a repulsive centre's field adds to it. Marcus's is (released − λ)²/4λ, for the mean relaxation energy λ, where the two are within twofold. A capture is inverted if it releases more than the final charge's relaxation energy. Light's energies are vertical ones, between the level and that band's edge. They're given where they lie in the gap and both charges keep the carrier on the defect, and don't show that it glows. A width is at half height, for a Gaussian. It takes one vibration along the line for all those in the cell, and so is narrower than they would give wherever soft and stiff ones both take part. A cross-section is for direct capture by many phonons alone, into one final structure, and is the coefficient over √(3kT/m), with the density-of-states mass. It leaves out capture through excited or hydrogen-like states, other vibrations, Auger capture and light, so a real one can be far larger. The carrier is taken to be in its band, though many oxides trap holes by themselves. A host's atom between the sites, with an empty site beside it, has sometimes just swung aside by about 1 Å, with its bonds whole. A small v is a vacancy.", "notes_with_values_in_HSE06_unless_they_name_another_method": ["Some of these results are doubtful; see the notes after them."], "band_gap_eV": {"HSE06": 8.11, "DD-r²SCAN": 10.15, "HISS": 9.45, "r²SCAN": 7.15}, "level_above_valence_band_eV": {"HSE06": 3.87, "DD-r²SCAN": 4.88, "HISS": 4.53, "r²SCAN": 3.07}, "distance_between_the_minima_u½Å": {"HSE06": 2.33, "DD-r²SCAN": 2.28, "HISS": 2.29, "r²SCAN": 2.33}, "longest_move_of_an_atom_Å": {"HSE06": 0.19, "DD-r²SCAN": 0.19, "HISS": 0.19, "r²SCAN": 0.19}, "part_of_each_relaxation_energy_from_ions_beyond_the_cell_eV": 0.39, "states": [{"charge": 2, "net_spin_μB": 0, "structure_in_HSE06": "One La lies 0.63 Å from a 6-fold site of Al, with 9 O at 2.15 to 2.94 Å. A 4-fold site of O is empty, 1.34 Å from the La.", "relaxation_energy_eV": {"HSE06": 1.44, "DD-r²SCAN": 1.52, "HISS": 1.53, "r²SCAN": 1.42}, "phonon_energy_meV": {"HSE06": 40, "DD-r²SCAN": 42, "HISS": 42, "r²SCAN": 40}, "Huang_Rhys_factor": {"HSE06": 30.0, "DD-r²SCAN": 30.0, "HISS": 30.0, "r²SCAN": 29.0}}, {"charge": 1, "net_spin_μB": 1, "structure_in_HSE06": "One La lies 0.60 Å from a 6-fold site of Al, with 10 O at 2.15 to 3.01 Å. A 4-fold site of O is empty, 1.45 Å from the La.", "relaxation_energy_eV": {"HSE06": 1.45, "DD-r²SCAN": 1.51, "HISS": 1.52, "r²SCAN": 1.43}, "phonon_energy_meV": {"HSE06": 41, "DD-r²SCAN": 43, "HISS": 43, "r²SCAN": 41}, "Huang_Rhys_factor": {"HSE06": 29.0, "DD-r²SCAN": 29.0, "HISS": 30.0, "r²SCAN": 29.0}}], "electron_capture": {"reaction": "La_Al–v_O(+2) + e⁻ → La_Al–v_O(+1)", "centre": "attractive", "energy_released_eV": {"HSE06": 4.24, "DD-r²SCAN": 5.27, "HISS": 4.92, "r²SCAN": 4.08}, "barrier_on_the_curves_eV": {"DD-r²SCAN": "over 2.5"}, "Marcus's_barrier_eV": {"HSE06": 1.35, "DD-r²SCAN": 2.34, "HISS": 1.89, "r²SCAN": 1.23}, "emitted_light_eV": {"HSE06": 2.79, "DD-r²SCAN": 3.76, "HISS": 3.4, "r²SCAN": 2.64}, "its_width_at_0_K_eV": {"HSE06": 0.68, "DD-r²SCAN": 0.7, "HISS": 0.7, "r²SCAN": 0.68}, "absorbed_light_that_frees_the_carrier_eV": {"HSE06": 5.68, "DD-r²SCAN": 6.79, "HISS": 6.44, "r²SCAN": 5.5}, "doubts_on_the_cross_section": "An attractive centre often captures much faster through its hydrogen-like states.", "direct_multiphonon_cross_section_at_300_K_cm²": {"HSE06": 9.5e-24, "DD-r²SCAN": "under 1e-24", "HISS": "under 1e-24", "r²SCAN": 7.1e-23}, "in_HSE06": {"coupling_eV_per_u½Å": 0.062, "coupling_taken_at": "La_Al–v_O(+1)", "Sommerfeld_factor_at_300_K": 20.0, "coefficient_at_300_K_cm³_per_s": 1.8e-16, "cross_section_cm²": {"150 K": 1.7e-24, "450 K": 1.1e-22}, "its_activation_energy_near_300_K_eV": 0.12}}, "hole_capture": {"reaction": "La_Al–v_O(+1) + h⁺ → La_Al–v_O(+2)", "centre": "repulsive", "energy_released_eV": {"HSE06": 3.87, "DD-r²SCAN": 4.88, "HISS": 4.53, "r²SCAN": 3.07}, "Marcus's_barrier_eV": {"HSE06": 1.02, "DD-r²SCAN": 1.87, "HISS": 1.49, "r²SCAN": 0.48}, "emitted_light_eV": {"HSE06": 2.43, "DD-r²SCAN": 3.36, "HISS": 3.0, "r²SCAN": 1.66}, "its_width_at_0_K_eV": {"HSE06": 0.68, "DD-r²SCAN": 0.71, "HISS": 0.71, "r²SCAN": 0.68}, "absorbed_light_that_frees_the_carrier_eV": {"HSE06": 5.32, "DD-r²SCAN": 6.39, "HISS": 6.05, "r²SCAN": 4.51}, "direct_multiphonon_cross_section_at_300_K_cm²": {"HSE06": "under 1e-24", "DD-r²SCAN": "under 1e-24", "HISS": "under 1e-24", "r²SCAN": 3.1e-23}, "in_HSE06": {"coupling_eV_per_u½Å": 0.0063, "coupling_taken_at": "La_Al–v_O(+2)", "Sommerfeld_factor_at_300_K": 0.0013}}, "agreement_between_methods": {"the_level_lies": {"in the gap's lower half": "HSE06, DD-r²SCAN, HISS and r²SCAN"}, "the_lower_barrier_on_the_curves_is": {"the hole's": "HSE06, DD-r²SCAN, HISS and r²SCAN"}, "the_electron's_capture_is": {"inverted": "HSE06, DD-r²SCAN, HISS and r²SCAN"}, "the_hole's_capture_is": {"inverted": "HSE06, DD-r²SCAN, HISS and r²SCAN"}, "range_of_λ_among_the_hybrids_as_percent_of_its_mean": 5}, "atoms_in_HSE06": {"orbital_that_takes_the_carrier": "By Löwdin's projections at x = 0.5 and one k-point, which can make like atoms differ, it has 36% on La1 (mostly d), 18% on Al2 (mostly p), 10% on Al1 (mostly p) and 5% on O7 (mostly p), and 1% on the half of the atoms that is furthest from the defect.", "bonds_and_near_distances_that_change_most_Å_from_+2_to_+1": ["Al3–Al2 4.121 → 3.856", "Al2–Al1 3.200 → 2.939", "O8–La1 3.351 → 3.549", "Al3–Al1 2.987 → 2.852", "O10–La1 3.482 → 3.350", "O9–La1 3.124 → 3.005", "Al5–O8 2.115 → 2.029", "Al4–O6 1.981 → 1.900", "O11–Al2 1.742 → 1.822"], "shortest_distances_between_a_vacancy's_neighbours_Å": ["Al–Al 2.99 → 2.85 (2.65 in the perfect crystal)", "Al–La 2.92 → 2.96 (2.79 in the perfect crystal)", "Al–La 3.05 → 2.99 (3.22 in the perfect crystal)", "Al–Al 3.20 → 2.94 (2.79 in the perfect crystal)", "Al–La 3.16 → 3.14 (3.50 in the perfect crystal)", "Al–Al 4.12 → 3.86 (3.50 in the perfect crystal)"], "columns": "atom | place at x = 0, in Å from the defect's middle | move to x = 1, in Å | moments at x = 0 and 1, in μB | Bader charges likewise", "nearest_atoms": ["La1 | 0.37 0.53 -0.17 | 0.06 0.10 0.04 | 0.00 0.28 | 2.07 1.73", "O1 | 2.49 0.74 0.17 | 0.07 0.00 0.00 | 0.00 0.01 | -1.60 -1.62", "O2 | -0.31 2.56 0.19 | -0.05 0.07 0.00 | 0.00 0.01 | -1.61 -1.62", "Al1 | -2.00 -0.57 1.62 | 0.08 -0.04 -0.07 | 0.00 0.13 | 2.57 2.51", "Al2 | 0.73 -2.18 1.19 | -0.14 0.10 -0.08 | 0.00 0.20 | 2.56 2.33", "Al3 | -2.06 -0.56 -1.37 | 0.05 -0.02 0.06 | 0.00 0.07 | 2.56 2.55", "O3 | 1.35 -0.48 -2.07 | 0.00 0.00 0.00 | 0.00 0.00 | -1.65 -1.67", "O4 | -1.02 0.77 -2.08 | 0.01 -0.01 0.01 | 0.00 0.00 | -1.65 -1.67", "O5 | -2.45 0.68 0.13 | -0.03 0.01 0.00 | 0.00 0.02 | -1.71 -1.73", "O6 | -2.48 -1.72 0.17 | -0.08 -0.06 -0.01 | 0.00 0.05 | -1.72 -1.76", "O7 | -0.87 -1.89 2.26 | -0.04 -0.05 0.09 | 0.00 0.05 | -1.72 -1.76", "O8 | -1.05 -1.95 -1.91 | -0.04 -0.05 -0.05 | 0.00 0.02 | -1.72 -1.73", "O9 | 1.45 2.18 2.26 | -0.01 0.00 -0.02 | 0.00 0.00 | -1.71 -1.71", "O10 | 2.00 3.59 0.16 | -0.01 -0.01 0.00 | 0.00 0.00 | -1.72 -1.72", "O11 | 1.29 -3.27 2.43 | -0.02 0.06 -0.06 | 0.00 0.00 | -1.73 -1.73", "Al4 | -4.26 -1.92 1.01 | 0.01 0.00 0.00 | 0.00 0.01 | 2.59 2.59", "Al5 | -1.84 -3.29 -3.34 | 0.01 0.00 0.01 | 0.00 0.00 | 2.59 2.59"]}, "curves_in_HSE06": {"columns": "x | Q in u½Å | the cell's energy in eV above its own minimum, of La_Al–v_O(+2) | of La_Al–v_O(+1). Brackets mark a point that the curve leaves out, as one charge's electrons are changing their state there or before it, and a dash one that wasn't obtained.", "points": ["-1.60 | -3.71 | 2.597 | (6.350)", "-1.17 | -2.72 | 1.398 | 4.654", "-0.76 | -1.77 | 0.598 | 3.158", "-0.37 | -0.85 | 0.139 | 1.939", "0.00 | 0.00 | 0.000 | 1.055", "0.25 | 0.58 | 0.065 | 0.600", "0.50 | 1.16 | 0.261 | 0.269", "0.75 | 1.74 | 0.589 | 0.068", "1.00 | 2.33 | 1.048 | 0.000", "1.73 | 4.03 | 3.150 | 0.605", "2.11 | 4.91 | 4.646 | 1.405", "2.50 | 5.82 | 6.461 | 2.605"]}, "host_crystal": {"primitive_cell_Å": ["-4.7596 0.0000 0.0000", "2.3798 -4.1219 0.0000", "-2.3798 1.3740 4.3321"], "supercell_matrix": [[-2, -3, -1], [0, 2, -1], [3, 0, -1]], "nearest_image_Å": 12.7, "means_over_directions_in_r²SCAN": {"optical_permittivity": 3.1, "static_permittivity": 10.1, "mean_longitudinal_optical_phonon_meV": 108}, "masses_of_one_band_and_valley_in_HSE06": {"electron": {"density_of_states": 0.38, "harmonic_mean": 0.38}, "hole": {"density_of_states": 2.1, "harmonic_mean": 0.9}}}, "notes_on_the_results": {"notes_with_values_in_HSE06_unless_they_name_another_method": ["This La_Al–v_O(+2) lies 0.35 eV above the lowest that was found at that charge, and so is metastable. The level between the two charges' lowest states is at 4.22 eV from the valence band's edge."]}, "run_times": ["HSE06 relaxation and search for lower electronic states in our DFT code, 4 runs (189 atoms): 19 to 38 s each on one H100.", "HSE06 in our DFT code: both charges' relaxations, the points of both curves, and the searches for lower electronic states (189 atoms): 145 s on one H100.", "HSE06 relaxation of the perfect supercell, and band edges in the primitive cell, in our DFT code (190 atoms): 22 s on one H200.", "HSE06 electron–phonon couplings with the band edges in our DFT code (189 atoms): 105 s on one H100.", "DD-r²SCAN in our DFT code: both charges' relaxations, the points of both curves, and the searches for lower electronic states (189 atoms): 189 s on one H100.", "DD-r²SCAN relaxation of the perfect supercell, and band edges in the primitive cell, in our DFT code (190 atoms): 14 s on one H200.", "HISS in our DFT code: both charges' relaxations, the points of both curves, and the searches for lower electronic states (189 atoms): 186 s on one H100.", "HISS relaxation of the perfect supercell, and band edges in the primitive cell, in our DFT code (190 atoms): 28 s on one H200.", "r²SCAN in our DFT code: both charges' relaxations, the points of both curves, and the searches for lower electronic states (189 atoms): 639 s on 32 vCPUs (AMD EPYC 9755).", "r²SCAN relaxation of the perfect supercell, and band edges in the primitive cell, in our DFT code (190 atoms): 12 s on 32 vCPUs (AMD EPYC)."]}